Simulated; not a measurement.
{"formula": "LiTlCdBr4", "space_group": "P2_1/m", "property": "orbital make-up of the electronic states", "method": {"name": "r²SCAN+rVV10, with Löwdin's projections of the states", "program": "our DFT code", "known_error": "In our tests on 61 crystals, our DFT code and VASP agreed within 0.05 eV on a centre and 1 point on a share nine times in ten, but another choice of orbitals often changes a share by 10 to 60% of itself, and typically moves a centre by 0.1 eV, or by 0.3 for an early metal's d and 0.7 for a metal's p."}, "notes": ["Our DFT code projects the states on free atoms' orbitals, made orthogonal by Löwdin's method, and our own script averages over energy, so counts and shares are approximate.", "A shell's centre is the mean energy of the middle 80% of its filled states, over all its element's atoms, and its marks are the means around their 10% and 90% points. Its count includes its share of the bonds, so a formally empty shell has one too.", "In our tests against measurement (in arXiv:1505.05245 and arXiv:2007.11150), r²SCAN put the d states of Zn and Cd 1.6 to 3.2 eV too high.", "Energies are from the valence-band top, and states are counted down to −17 eV. A shell may have gaps between its marks, so its centre is a mean and needn't be a level. Weight in a distant band can pull a mark far out, and the centre too.", "The shares of the highest filled and the lowest empty state are means over any states that are degenerate with them. Those within 0.3 eV can differ, since a flatter band nearby can outweigh that state.", "These states are calculated without spin–orbit coupling, which would split Br 4p and Tl 6p.", "The remaining notes are on the crystal's structure and ground state.", "Without spin–orbit coupling, the gap in r²SCAN+rVV10 of a halide of Tl or Pb is typically about 10% too narrow.", "With spin–orbit coupling a gap in r²SCAN+rVV10 is usually too narrow, so it needn't be nearer the real one than the gap without."], "caution": "Some of these results are doubtful; see the notes after them.", "values": {"filled_shells": {"Tl 6s": {"electrons_per_atom": 2.0, "centre_eV": -3.31, "lower_mark_eV": -4.3, "upper_mark_eV": -0.4}, "Tl 6p": {"electrons_per_atom": 0.8, "centre_eV": null, "lower_mark_eV": null, "upper_mark_eV": -1.0}, "Cd 4d": {"electrons_per_atom": 10.0, "centre_eV": -7.32, "lower_mark_eV": -7.4, "upper_mark_eV": -7.2}, "Br 4p": {"electrons_per_atom": 5.6, "centre_eV": -1.4, "lower_mark_eV": -3.1, "upper_mark_eV": -0.5}}, "shares_within_0.3_eV_of_the_valence_band_top_percent": {"Br 4p": 86, "Tl 6s": 11, "Cd 4d": 1, "the rest": 1}, "shares_within_0.3_eV_of_the_conduction_band_bottom_percent": {"Br 4p": 21, "Tl 6p": 19, "Tl 6s": 1, "the rest": 59}, "shares_of_the_highest_filled_state_percent": {"Br 4p": 79, "Tl 6s": 18, "Cd 4d": 1, "the rest": 1}, "shares_of_the_lowest_empty_state_percent": {"Tl 6p": 20, "Br 4p": 19, "the rest": 60}}, "structure": {"cell": {"a": 6.572, "b": 7.329, "c": 8.571, "beta": 100.4}, "sites": [["Li", "2e", 0.1713, 0.25, 0.3218], ["Tl", "2e", 0.3036, 0.25, 0.9406], ["Cd", "2e", 0.6911, 0.25, 0.3835], ["Br", "2e", 0.041, 0.25, 0.5764], ["Br", "2e", 0.8569, 0.25, 0.1096], ["Br", "4f", 0.4151, -0.0057, 0.2823]], "relaxed_in": "r²SCAN+rVV10", "starting_structure": "a calculated one from the Alexandria database"}, "ground_state": {"method": "r²SCAN+rVV10", "program": "our DFT code", "energy_above_hull_meV_per_atom": 78, "magnetic_order": "none"}, "notes_on_the_results": {"notes": ["Part of Tl 6p lies far down, among the s bands, which pull its lower mark down to −13.8 eV, and can pull its centre too, which comes out at −4.06 eV, so neither is given as a value.", "The rest of the states lies in shells that aren't named, such as most elements' outer s, or in no orbital, as between the atoms. At the conduction-band bottom it is so large that the named shells are a poor description. Most metals' empty p shells aren't projected on, so their neighbours' counts and shares take in part of that weight.", "The remaining notes are on the crystal's structure and ground state.", "The crystal's relaxation moved far from the starting structure."]}, "run_times": {"this_property": ["Our DFT code, r²SCAN+rVV10 single point with density of states (14 atoms, 48 k-points, 504-point k-mesh for the density of states): 29 s on 16 vCPUs (Intel Xeon)."]}}